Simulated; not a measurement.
{"series": "The ions of HfCp₂₋ₙ(OMe)ₙ, in the gas", "what_changes": "the number of Cp ligands that OMe replaces, n", "about": "These values are gathered from the members' own records, and the series may have further members that aren't given here. A pair of members is compared in the methods that have both. The methods disagree on it if two put it in opposite orders, each by more than any stated margin, and it's otherwise too close to tell if one is within that margin. Signs are counted likewise. A percentage is null where the mean size is within the margin. Agreement between methods doesn't show that they're right.", "quantities": [{"quantity": "the vertical ionisation energy, in eV", "methods_and_checks": ["Single points in PySCF, in a triple-zeta basis with diffuse functions (quadruple zeta for CCSD(T)), on ωB97X-D3(BJ) structures, with a shared spin–orbit shift and, unless the value is vertical, zero-point energy. A member may never have been made. The check that follows covers only the members that are marked as within it. On 24 measured vertical ionisation energies of transition metals' compounds (d⁰ and d¹⁰ halides and oxides, metallocenes and two carbonyls), ωB97M-V is off by a mean of 0.22 eV (2.3%), which passes the limit of 5% that was set beforehand, as do its trends."], "members": [{"member": "HfCp2", "note": "The singlet of HfCp2 lies too close to its triplet to be sure of its spin.", "ωB97M-V": 5.37, "PBE0-D3(BJ)": 5.5, "r²SCAN-D4": 5.61, "B2GP-PLYP-D3(BJ)": 5.45}, {"member": "HfCp(OMe)", "note": "In ωB97M-V, HfCp(OMe) is a mixture of spins (⟨S²⟩ is 0.26, against 0.00 for a pure singlet), and no energy is corrected for that.", "ωB97M-V": 6.29, "PBE0-D3(BJ)": 6.18, "r²SCAN-D4": 6.37, "B2GP-PLYP-D3(BJ)": 6.1, "CCSD(T)": 6.23}, {"member": "Hf(OMe)2", "ωB97M-V": 6.79, "PBE0-D3(BJ)": 6.52, "r²SCAN-D4": 6.34, "B2GP-PLYP-D3(BJ)": 6.6, "CCSD(T)": 6.77}], "agreement": {"margin": 0.05, "all methods": {"on_each_member's_sign": {"agree": 3, "disagree": 0}, "on_each_pair's_order": {"agree": 2, "disagree": 0, "too_close_to_tell": 1}}, "PBE0-D3(BJ) against ωB97M-V": {"on_each_member's_sign": {"agree": 3, "disagree": 0}, "on_each_pair's_order": {"agree": 3, "disagree": 0}, "mean_difference": -0.0833, "mean_absolute_difference_as_percent_of_the_mean_size": 2.8, "mean_absolute_difference_in_changes_between_members_as_percent_of_their_mean_size": 28.2}, "r²SCAN-D4 against ωB97M-V": {"on_each_member's_sign": {"agree": 3, "disagree": 0}, "on_each_pair's_order": {"agree": 2, "disagree": 0, "too_close_to_tell": 1}, "mean_difference": -0.0433, "mean_absolute_difference_as_percent_of_the_mean_size": 4.2, "mean_absolute_difference_in_changes_between_members_as_percent_of_their_mean_size": 48.6}, "B2GP-PLYP-D3(BJ) against ωB97M-V": {"on_each_member's_sign": {"agree": 3, "disagree": 0}, "on_each_pair's_order": {"agree": 3, "disagree": 0}, "mean_difference": -0.1, "mean_absolute_difference_as_percent_of_the_mean_size": 2.5, "mean_absolute_difference_in_changes_between_members_as_percent_of_their_mean_size": 19.0}, "CCSD(T) against ωB97M-V": {"on_each_member's_sign": {"agree": 2, "disagree": 0}, "on_each_pair's_order": {"agree": 1, "disagree": 0}, "mean_difference": -0.04, "mean_absolute_difference_as_percent_of_the_mean_size": 0.6, "mean_absolute_difference_in_changes_between_members_as_percent_of_their_mean_size": 8.0}}}, {"quantity": "the adiabatic ionisation energy, in eV", "methods_and_checks": ["Single points in PySCF, in a triple-zeta basis with diffuse functions (quadruple zeta for CCSD(T)), on ωB97X-D3(BJ) structures, with a shared spin–orbit shift and, unless the value is vertical, zero-point energy. A member may never have been made. Each ion has the lowest form that any start reached. Other isomers weren't searched for, and may lie lower. The check that follows covers only the members that are marked as within it. On 23 measured adiabatic ionisation energies of transition metals' compounds (small oxides, carbonyls, Cp compounds and three monofluorides), ωB97M-V is off by a mean of 0.22 eV (2.9%), which passes the limit of 5% that was set beforehand, as do its trends."], "members": [{"member": "HfCp2", "note": "The singlet of HfCp2 lies too close to its triplet to be sure of its spin.", "ωB97M-V": 5.23, "PBE0-D3(BJ)": 5.31, "r²SCAN-D4": 5.39, "B2GP-PLYP-D3(BJ)": 5.29}, {"member": "HfCp(OMe)", "note": "In ωB97M-V, HfCp(OMe) is a mixture of spins (⟨S²⟩ is 0.26, against 0.00 for a pure singlet), and no energy is corrected for that.", "ωB97M-V": 5.97, "PBE0-D3(BJ)": 5.78, "r²SCAN-D4": 5.77, "B2GP-PLYP-D3(BJ)": 5.82, "CCSD(T)": 5.95}, {"member": "Hf(OMe)2", "ωB97M-V": 6.32, "PBE0-D3(BJ)": 6.01, "r²SCAN-D4": 5.74, "B2GP-PLYP-D3(BJ)": 6.15, "CCSD(T)": 6.35}], "agreement": {"margin": 0.05, "all methods": {"on_each_member's_sign": {"agree": 3, "disagree": 0}, "on_each_pair's_order": {"agree": 2, "disagree": 0, "too_close_to_tell": 1}}, "PBE0-D3(BJ) against ωB97M-V": {"on_each_member's_sign": {"agree": 3, "disagree": 0}, "on_each_pair's_order": {"agree": 3, "disagree": 0}, "mean_difference": -0.14, "mean_absolute_difference_as_percent_of_the_mean_size": 3.3, "mean_absolute_difference_in_changes_between_members_as_percent_of_their_mean_size": 35.8}, "r²SCAN-D4 against ωB97M-V": {"on_each_member's_sign": {"agree": 3, "disagree": 0}, "on_each_pair's_order": {"agree": 2, "disagree": 0, "too_close_to_tell": 1}, "mean_difference": -0.207, "mean_absolute_difference_as_percent_of_the_mean_size": 5.4, "mean_absolute_difference_in_changes_between_members_as_percent_of_their_mean_size": 67.9}, "B2GP-PLYP-D3(BJ) against ωB97M-V": {"on_each_member's_sign": {"agree": 3, "disagree": 0}, "on_each_pair's_order": {"agree": 3, "disagree": 0}, "mean_difference": -0.0867, "mean_absolute_difference_as_percent_of_the_mean_size": 2.2, "mean_absolute_difference_in_changes_between_members_as_percent_of_their_mean_size": 21.1}, "CCSD(T) against ωB97M-V": {"on_each_member's_sign": {"agree": 2, "disagree": 0}, "on_each_pair's_order": {"agree": 1, "disagree": 0}, "mean_difference": 0.005, "mean_absolute_difference_as_percent_of_the_mean_size": 0.4, "mean_absolute_difference_in_changes_between_members_as_percent_of_their_mean_size": 14.3}}}, {"quantity": "the adiabatic electron affinity, in eV", "methods_and_checks": ["Single points in PySCF, in a triple-zeta basis with diffuse functions (quadruple zeta for CCSD(T)), on ωB97X-D3(BJ) structures, with a shared spin–orbit shift and, unless the value is vertical, zero-point energy. A member may never have been made. Each ion has the lowest form that any start reached. Other isomers weren't searched for, and may lie lower. The check that follows covers only the members that are marked as within it. On 36 measured adiabatic electron affinities of transition metals' compounds (mostly oxides and carbonyls, with only two halides), ωB97M-V is off by a mean of 0.20 eV (9.8%), which passes the limit of 12% that was set beforehand, as do its trends."], "members": [{"member": "HfCp2", "note": "HfCp2⁻ holds its electron so weakly that more diffuse functions might bind it markedly more. The singlet of HfCp2 lies too close to its triplet to be sure of its spin.", "ωB97M-V": 0.09, "PBE0-D3(BJ)": 0.3, "r²SCAN-D4": 0.37, "B2GP-PLYP-D3(BJ)": 0.19}, {"member": "HfCp(OMe)", "note": "In ωB97M-V, HfCp(OMe) is a mixture of spins (⟨S²⟩ is 0.26, against 0.00 for a pure singlet), and no energy is corrected for that. In the reference determinant of B2GP-PLYP-D3(BJ), HfCp(OMe)⁻ is a mixture of spins (⟨S²⟩ is 0.94, against 0.75 for a pure doublet), which makes B2GP-PLYP-D3(BJ) less sure.", "ωB97M-V": 0.2, "PBE0-D3(BJ)": 0.29, "r²SCAN-D4": 0.34, "B2GP-PLYP-D3(BJ)": 0.28, "CCSD(T)": 0.37}, {"member": "Hf(OMe)2", "ωB97M-V": 0.1, "PBE0-D3(BJ)": 0.26, "r²SCAN-D4": 0.49, "B2GP-PLYP-D3(BJ)": 0.1, "CCSD(T)": 0.12}], "agreement": {"margin": 0.05, "all methods": {"on_each_member's_sign": {"agree": 3, "disagree": 0}, "on_each_pair's_order": {"agree": 0, "disagree": 2, "too_close_to_tell": 1}}, "PBE0-D3(BJ) against ωB97M-V": {"on_each_member's_sign": {"agree": 3, "disagree": 0}, "on_each_pair's_order": {"agree": 0, "disagree": 0, "too_close_to_tell": 3}, "mean_difference": 0.153, "mean_absolute_difference_as_percent_of_the_mean_size": 117.9, "mean_absolute_difference_in_changes_between_members_as_percent_of_their_mean_size": 109.1}, "r²SCAN-D4 against ωB97M-V": {"on_each_member's_sign": {"agree": 3, "disagree": 0}, "on_each_pair's_order": {"agree": 0, "disagree": 1, "too_close_to_tell": 2}, "mean_difference": 0.27, "mean_absolute_difference_as_percent_of_the_mean_size": 207.7, "mean_absolute_difference_in_changes_between_members_as_percent_of_their_mean_size": 227.3}, "B2GP-PLYP-D3(BJ) against ωB97M-V": {"on_each_member's_sign": {"agree": 3, "disagree": 0}, "on_each_pair's_order": {"agree": 2, "disagree": 0, "too_close_to_tell": 1}, "mean_difference": 0.06, "mean_absolute_difference_as_percent_of_the_mean_size": 46.2, "mean_absolute_difference_in_changes_between_members_as_percent_of_their_mean_size": 90.9}, "CCSD(T) against ωB97M-V": {"on_each_member's_sign": {"agree": 2, "disagree": 0}, "on_each_pair's_order": {"agree": 1, "disagree": 0}, "mean_difference": 0.095, "mean_absolute_difference_as_percent_of_the_mean_size": 63.3, "mean_absolute_difference_in_changes_between_members_as_percent_of_their_mean_size": 150.0}}}, {"quantity": "the peak of the total cross section for ionisation by electrons, in Å²", "methods_and_checks": ["The binary-encounter-Bethe (BEB) model, on PySCF's Hartree–Fock orbitals with its threshold moved to DFT's ionisation energy, or on G₀W₀'s levels from ωB97X-D3(BJ). Both have core potentials beyond Ne. On 1 measured peak cross section of a transition metal's compound, BEB on Hartree–Fock's levels is off by 0.30 Å² (2.0%), but that is too few to judge."], "members": [{"member": "HfCp2", "note": "The singlet of HfCp2 lies too close to its triplet to be sure of its spin.", "BEB on Hartree–Fock's levels": 27.5, "BEB on G₀W₀'s levels": 31.4}, {"member": "HfCp(OMe)", "note": "In ωB97M-V, HfCp(OMe) is a mixture of spins (⟨S²⟩ is 0.26, against 0.00 for a pure singlet), and no energy is corrected for that.", "BEB on Hartree–Fock's levels": 20.6, "BEB on G₀W₀'s levels": 23.2}, {"member": "Hf(OMe)2", "BEB on Hartree–Fock's levels": 13.6, "BEB on G₀W₀'s levels": 15.5}], "agreement": {"BEB on G₀W₀'s levels against BEB on Hartree–Fock's levels": {"on_each_member's_sign": {"agree": 3, "disagree": 0}, "on_each_pair's_order": {"agree": 3, "disagree": 0}, "mean_difference": 2.8, "mean_absolute_difference_as_percent_of_the_mean_size": 13.6, "mean_absolute_difference_in_changes_between_members_as_percent_of_their_mean_size": 14.4}}}, {"quantity": "the mean static electronic polarisability, in Å³", "methods_and_checks": ["ωB97M-V without its VV10 term, in PySCF, with all electrons in x2c-TZVPPall and diffuse functions. The polarisability is the electronic part alone, from the dipole in small static fields. The check that follows covers only the members that are marked as within it. On 16 measured polarisabilities (of hydrides, halides, three metallocenes and OsO4), ωB97M-V is off by a mean of 0.31 Å³ (3.6%), which passes the limit of 6% that was set beforehand, as do its trends."], "members": [{"member": "HfCp2", "note": "The singlet of HfCp2 lies too close to its triplet to be sure of its spin.", "ωB97M-V": 23.3}, {"member": "HfCp(OMe)", "note": "In ωB97M-V, HfCp(OMe) is a mixture of spins (⟨S²⟩ is 0.26, against 0.00 for a pure singlet), and no energy is corrected for that.", "ωB97M-V": 19.6}, {"member": "Hf(OMe)2", "ωB97M-V": 16.3}]}]}